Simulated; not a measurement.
{"formula": "SrB2S4", "space_group": "I4/m", "property": "relaxed structure and formation energy", "method": {"name": "r²SCAN", "program": "dft", "known_error": "On compounds other than oxides and halides in our tests, it missed measured formation enthalpies by 0.06 eV per atom and volumes by 1.6% on average. Its competing phases and elements may have used any of our builds. Put on one zero, their energies agreed within 0.13 meV per atom in nine of ten, but about one magnetic run in fifty ended in another state."}, "notes": ["A learned potential took the relaxation's first steps, and DFT finished it. No distortion of lower symmetry was looked for, except any that an order of spins or orbitals brings, so the crystal may be unstable against one.", "The hull is built from a list of measured and predicted phases of these elements, in the same method. Most of those were relaxed by a learned potential and then loosely by DFT, which in a few left the potential's cell as it was.", "The gap in r²SCAN is typically 20 to 30% too narrow, by our tests."], "caution": "Some of these results are doubtful; see the notes after them.", "values": {"formation_energy_eV_per_atom": -1.039, "energy_above_hull_meV_per_atom": 62, "cohesive_energy_eV_per_atom": 4.75, "band_gap_eV": 3.21, "gap_is_direct": false, "least_direct_gap_eV": 3.25, "density_g_per_cm3": 2.88, "volume_Å3_per_atom": 19.58, "magnetic_order": "none", "dimensions_of_bonding": 3, "is_polar": false, "nearest_neighbours_Å": {"B–S": 1.93, "Sr–S": 3.02}, "neighbours": {"Sr": "12 S (4 at 3.02 and 8 at 3.68 Å) [SrS₁₂ cuboctahedron]", "B": "4 S at 1.93 Å", "S": "2 B at 1.93 Å (83° apart) and 3 Sr (1 at 3.02 and 2 at 3.68 Å)"}, "shortest_distances_of_other_pairs_Å": {"Sr–B": 3.88}, "lowest_mixture_of_other_formulas": [{"formula": "Sr3B2S6", "space_group": "C2/c", "share_of_atoms": 0.524, "formation_energy_eV_per_atom": -1.614, "structure_is_from": "the Materials Project"}, {"formula": "B2S3", "space_group": "Cm", "share_of_atoms": 0.476, "formation_energy_eV_per_atom": -0.5, "structure_is_from": "our own calculations"}], "energy_above_that_mixture_meV_per_atom": 44}, "measured": ["Measured on SrB2S4 (R-3): volume 21.93 Å³/atom (diffraction)."], "structure": {"cell": {"a": 7.329, "c": 5.105}, "sites": [["Sr", "2a", 0, 0, 0], ["B", "4d", 0, 0.5, 0.25], ["S", "8h", 0.158, 0.3805, 0]], "relaxed_in": "r²SCAN", "before_relaxation": {"source": "a calculated one from the Alexandria database", "space_group": "I4/m", "cell": {"a": 7.394, "c": 5.135}, "sites": [["Sr", "2a", 0, 0, 0], ["B", "4d", 0, 0.5, 0.25], ["S", "8h", 0.1546, 0.3796, 0]]}}, "notes_on_the_results": {"notes": ["Through its 12 S, Sr shares faces with 2 Sr, edges with 8 Sr and 8 B, and corners with 8 B. Through its 4 S, B shares edges with 4 Sr and 2 B, and corners with 4 Sr.", "The formation energy is relative to fcc Sr (ferromagnetic in r²SCAN, unlike the real metal; the moments lower that metal by about 8 meV per Sr atom), α-rhombohedral B and orthorhombic S₈.", "The crystal lies 62 meV per atom above another structure of this formula, a measured one (COD 4027828) in space group P2_1/c. That structure has a formation energy of −1.101 eV per atom and 19.0 Å³ per atom, and is listed with 28 atoms in its primitive cell. On its own mesh of k-points, that structure's gap is 3.1 eV in r²SCAN.", "No moments survive from a start with parallel spins.", "The band gap is indirect, from a point near k = (0.38, 0.56, 0) to the zone-boundary point k = (0.5, 0.5, 0). At their nearest, the two edges' k-points lie 0.12 Å⁻¹ apart. The least direct gap lies at a point near k = (0.46, 0.52, 0). Here k is in the reciprocal axes of the conventional cell."]}, "run_times": {"relaxation_and_ground_state": ["The learned potential PET-MAD, first guess at the structure, which DFT may not use (7 atoms): 13 s on 4 vCPUs (Intel Xeon).", "r²SCAN single point, 2 runs (7 atoms): 8 s (96 k-points, spin-polarised) and 14 s (320 k-points) on 4 vCPUs (Intel Xeon).", "r²SCAN relaxation (7 atoms, 96 k-points, 5 steps): 11 s on 4 vCPUs (Intel Xeon).", "r²SCAN single point with band energies, 5 runs (7 atoms, 96 k-points): from 8 s (bands at 20 k-points) to 11 s (bands at 61 k-points) on 4 vCPUs (Intel Xeon), summing to 44 s.", "Together these used 6.0 vCPU-minutes."]}}